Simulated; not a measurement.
{"formula": "LiCoAsO4", "space_group": "P2_1/m", "property": "refractive index and optical absorption", "method": {"name": "r²SCAN+U by independent particles, moved to HSE06's gap, without excitons, local fields, phonons or spin–orbit coupling", "program": "dft", "known_error": "We have no test on magnets, and in our tests on 54 other crystals with direct gaps over 1.2 eV, it missed the refractive index measured below the gap by 3% on average."}, "notes": ["In a magnet one shift for all transitions is crude, and those within an ion's own shell, which colour many such crystals, are missing.", "The onsets share the error of HSE06's gap. In our tests on 44 magnetic insulators of 3d metals, HSE06 missed the measured gap, mostly an edge of absorption, by 0.7 eV on average, and was usually too wide.", "The remaining notes are on the crystal's structure and ground state.", "In our tests on oxides, the gap in r²SCAN with a U missed measured ones by 0.5 eV on average, and was about as often too wide as too narrow.", "r²SCAN+U can choose the wrong magnetic order, or give one to a crystal that really has none.", "With a U, an order of the d orbitals can distort a crystal far more than it really does."], "values": {"refractive_index_at_long_wavelengths": 1.84, "electronic_permittivity": 3.39, "refractive_index_at_589_nm": 1.87, "refractive_index_at_589_nm_by_polarisation": {"at 55° from a": 1.85, "along b": 1.86, "at 32° from c": 1.9}, "birefringence_at_long_wavelengths": 0.05, "birefringence_at_589_nm": 0.052, "abbe_number": 39, "onset_of_direct_absorption_at_1_per_μm_eV": 4.69, "onset_above_band_gap_eV": 0.7, "onset_of_direct_absorption_at_10_per_μm_eV": 5.38, "direct_absorption_at_589_nm_per_μm": 0, "efficiency_of_an_ideal_solar_cell_0.5_μm_thick_by_direct_absorption_percent": 0.0}, "structure": {"cell": {"a": 5.085, "b": 6.247, "c": 5.094, "beta": 113.02}, "sites": [["Li", "2e", 0.3347, 0.25, 0.6658], ["Co", "2a", 0, 0, 0], ["As", "2e", 0.6512, 0.25, 0.3515], ["O", "2e", 0.2865, 0.25, 0.2456], ["O", "2e", 0.7613, 0.25, 0.7168], ["O", "4f", 0.2394, 0.528, 0.7604]], "relaxed_in": "r²SCAN+U (U = 2.3 eV on Co)", "starting_structure": "a calculated one from the Alexandria database"}, "ground_state": {"method": "r²SCAN+U", "program": "dft", "energy_above_hull_meV_per_atom": 0, "magnetic_order": "antiferromagnetic"}, "notes_on_the_results": {"notes": ["Every transition is moved up by 0.84 eV, which makes the least direct gap 4.09 eV, as in HSE06. The band gap in HSE06 is 3.99 eV, and without phonons nothing is absorbed between the two.", "The transition across r²SCAN+U's least direct gap is forbidden or nearly so: its Kane energy 2|p|²/m is under 0.01 eV. The first transition at that point whose mean Kane energy is 1 eV or more lies 0.93 eV higher.", "Direct absorption that is under 1 per μm, but can still matter in a thick piece, begins at the least direct gap of 4.09 eV.", "Some polarisation reaches 1 per μm at 4.63 eV, and at 4.78 eV all of them do, a spread of 0.16 eV. The first polarisation lies along b and the last perpendicular to the bc plane, 90° apart.", "Up to 11 eV, the mean ε₂, smoothed by 0.1 eV, has peaks of 2.5 at 6.6 eV and 3.3 at 10.0 eV.", "The remaining notes are on the crystal's structure and ground state.", "The crystal's structure is within 0.1 Å of space group Cmcm.", "The crystal's relaxation began in space group Cmcm with 14 atoms in the primitive cell, and didn't keep that symmetry."]}, "run_times": {"this_property": ["HSE06 single point with band energies (28 atoms, 16 k-points, bands at 6 k-points, spin-polarised): 86 s on 16 vCPUs (Intel Xeon).", "r²SCAN+U single point with independent-particle optics (28 atoms, 144 k-points, 209 bands, k·p interpolation between the k-points, spin-polarised): 94 s on 16 vCPUs (Intel Xeon).", "r²SCAN+U single point with independent-particle optics (28 atoms, 144 k-points, 1 k-point for the optics, 61 empty bands, spin-polarised): 90 s on 16 vCPUs (Intel Xeon).", "Together these used 72 vCPU-minutes."]}}